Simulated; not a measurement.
{"formula": "Ag6SeSF2", "space_group": "P1", "property": "Seebeck coefficient against doping and temperature", "of": {"carriers": "electrons"}, "method": {"name": "Boltzmann equation at a constant relaxation time, on r²SCAN's bands with spin–orbit coupling", "program": "The DFT code and BoltzTraP2 26.3.1", "known_error": "In our tests on 18 doped crystals with gaps under 1 eV in r²SCAN, it missed 76 measured coefficients by 24 μV/K in the median, and nine in ten by under 100."}, "notes": ["BoltzTraP2 interpolated the bands from 633 k-points that symmetry leaves distinct, and misses further points near the edges by about 1 meV.", "Each mass is that of one parabolic band with as many electrons and the same conductivity or Seebeck coefficient. Those are of the electrons alone, and count the undoped crystal's own among them.", "The values without an axis are for grains of all orientations side by side. In so low a symmetry the axes are the conductivity's principal ones, which are found anew at each doping and temperature.", "While one sign of carrier conducts, the coefficient depends on how the relaxation time changes with energy, and not on its length. The second set of values has scattering in proportion to the density of states, which in doped crystals missed measurements by more, nearly always falling short, and sometimes had the wrong sign.", "Doping only moves the Fermi level in the static crystal's bands, which is crude at 10²¹ per cm³. Phonon drag and polarons are left out, and whether the crystal can be so doped or so heated isn't calculated.", "The remaining notes are on the crystal's structure and ground state.", "r²SCAN puts Cu's and Ag's filled d levels too high, so such a compound's gap is typically 0.6 to 1.1 eV too narrow, and can close."], "caution": "Some of these results are doubtful; see the notes after them.", "structure": {"cell": {"a": 6.123, "b": 6.396, "c": 6.385, "alpha": 61.15, "beta": 64.39, "gamma": 62.47}, "sites": [["Ag", "1a", 0, 0, 0], ["Ag", "1a", 0.0258, 0.6277, 0.8346], ["Ag", "1a", 0.0957, 0.4034, 0.5078], ["Ag", "1a", 0.3201, 0.8047, 0.3064], ["Ag", "1a", 0.5473, 0.837, 0.6215], ["Ag", "1a", 0.6477, 0.2969, 0.3427], ["Se", "1a", 0.3668, 0.1815, 0.8189], ["S", "1a", 0.7907, 0.6831, 0.2613], ["F", "1a", 0.6752, 0.4451, 0.9342], ["F", "1a", 1.0003, 0.0489, 0.5359]], "relaxed_in": "r²SCAN", "starting_structure": "a calculated one from the Alexandria database"}, "values": {"net_doping_per_cm3": [1e+18, 1e+19, 1e+20, 1e+21], "seebeck_coefficient_microvolt_per_K": {"300 K": [-388, -199, -64, null], "600 K": [-480, -289, -126, null], "900 K": [-317, -346, -179, null]}, "seebeck_coefficient_with_scattering_by_density_of_states_microvolt_per_K": {"300 K": [-337, -153, -33, null], "600 K": [-424, -231, -67, null], "900 K": [-398, -279, -104, null]}, "seebeck_coefficient_by_axis_microvolt_per_K": {"best conducting": {"300 K": [-388, -198, -64, null], "600 K": [-482, -290, -127, null], "900 K": [-331, -350, -181, null]}, "second": {"300 K": [-389, -200, -66, null], "600 K": [-483, -293, -131, null], "900 K": [-283, -350, -188, null]}, "third": {"300 K": [-387, -197, -58, null], "600 K": [-473, -280, -108, null], "900 K": [-354, -324, -147, null]}}, "conductivity_over_relaxation_time_1e18_per_ohm_m_s": {"300 K": [0.066, 0.65, 5.9, null], "600 K": [0.062, 0.61, 5.6, null], "900 K": [0.13, 0.58, 5.4, null]}, "conductivity_over_relaxation_time_by_axis_1e18_per_ohm_m_s": {"best conducting": {"300 K": [0.096, 0.95, 8.6, null], "600 K": [0.091, 0.89, 8.3, null], "900 K": [0.18, 0.85, 7.9, null]}, "second": {"300 K": [0.066, 0.66, 6.0, null], "600 K": [0.063, 0.62, 5.9, null], "900 K": [0.14, 0.61, 5.8, null]}, "third": {"300 K": [0.036, 0.35, 3.0, null], "600 K": [0.032, 0.32, 2.8, null], "900 K": [0.057, 0.28, 2.4, null]}}, "undoped_seebeck_coefficient_microvolt_per_K": {"600 K": -227, "900 K": -198}, "undoped_seebeck_coefficient_with_scattering_by_density_of_states_microvolt_per_K": {"600 K": -579, "900 K": -403}, "undoped_seebeck_coefficient_by_axis_microvolt_per_K": {"best conducting": {"600 K": -140, "900 K": -162}, "second": {"600 K": -248, "900 K": -213}, "third": {"600 K": -463, "900 K": -282}}, "undoped_conductivity_over_relaxation_time_1e18_per_ohm_m_s": {"600 K": 0.0055, "900 K": 0.1}, "undoped_conductivity_over_relaxation_time_by_axis_1e18_per_ohm_m_s": {"best conducting": {"600 K": 0.008, "900 K": 0.14}, "second": {"600 K": 0.0061, "900 K": 0.11}, "third": {"600 K": 0.0024, "900 K": 0.043}}, "undoped_carriers_of_each_sign_per_cm3": {"600 K": 6.1e+16, "900 K": 1.3e+18}, "fermi_level_above_the_conduction_band_bottom_eV": {"300 K": [-0.05, 0.02, 0.16, null], "600 K": [-0.16, -0.03, 0.14, null], "900 K": [-0.25, -0.11, 0.11, null]}, "conductivity_mass_in_electron_masses": {"300 K": [0.43, 0.43, 0.48, null], "600 K": [0.46, 0.46, 0.5, null], "900 K": [0.49, 0.49, 0.53, null]}, "seebeck_mass_in_electron_masses": {"300 K": [0.44, 0.44, 0.47, null], "600 K": [0.46, 0.47, 0.51, null], "900 K": [0.52, 0.52, 0.57, null]}, "highest_power_factor_over_relaxation_time_1e10_W_per_m_K2_s": {"300 K": 3.9, "600 K": 12, "900 K": 22}, "doping_at_that_power_factor_per_cm3": {"300 K": 5e+20, "600 K": 5e+20, "900 K": 5e+20}, "seebeck_coefficient_at_that_power_factor_microvolt_per_K": {"300 K": -41, "600 K": -72, "900 K": -102}, "with_a_coefficient_of_at_least_100_microvolt_per_K": {"highest_power_factor_over_relaxation_time_1e10_W_per_m_K2_s": {"300 K": 2.9, "600 K": 9.6}, "doping_at_that_power_factor_per_cm3": {"300 K": 2e+19, "600 K": 2e+20}, "seebeck_coefficient_at_that_power_factor_microvolt_per_K": {"300 K": -136, "600 K": -100}}, "gap_of_these_bands_eV": 0.71}, "ground_state": {"method": "r²SCAN", "program": "dft", "energy_above_hull_meV_per_atom": 17, "magnetic_order": "none"}, "notes_on_the_results": {"notes": ["The undoped crystal's own electrons and holes change the coefficient by 10 μV/K or more up to 10¹⁸ per cm³ at 900 K, and the second set's often at heavier doping and lower temperature too. Those values hang on the gap, and on giving electrons and holes the same relaxation time. r²SCAN usually makes a gap too narrow. HSE06 gives these bands a gap of 1.28 eV.", "The bands have a gap of 0.71 eV, against a gap of 0.73 eV without spin–orbit coupling.", "Within 0.3 eV of their bottom, the conduction bands have minima at Γ (one valley).", "The undoped values hang on the gap, and the coefficient above all on the assumption that electrons and holes have the same relaxation time. At 600 K they hold only for a perfect crystal, since a real one's defects can outnumber so few carriers. At 300 K the gap is too wide for the sums to give them.", "A null Seebeck coefficient at one doping is where the Fermi level would lie over 0.5 eV beyond the gap, which wasn't calculated.", "The highest power factor is sought among the dopings of 10¹⁷ to 10²¹ per cm³ that give the coefficient the carriers' own sign, and leave the Fermi level within 0.5 eV of the gap. At 300 and 600 K its coefficient is under 100 μV/K in size, so the carriers' own conduction of heat would leave a poor thermoelectric."]}, "run_times": {"this_property": ["r²SCAN+SOC single point with band energies, 5 runs (10 atoms, 5×5×5 k-mesh): from 32 s (bands at 112 k-points) to 2.5 min (bands at 136 k-points) on 16 vCPUs, summing to 5.8 min.", "BoltzTraP2, band interpolation and Boltzmann transport (10 atoms, 10 bands, 633 irreducible k-points): 10 s on 4 vCPUs (AMD EPYC).", "BoltzTraP2, band interpolation and search for valleys (10 atoms, 10 bands, 633 irreducible k-points): 7 s on 4 vCPUs (AMD EPYC).", "Together these used 94 vCPU-minutes."]}}